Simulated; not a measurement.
{"formula": "CaMnCoAs2", "space_group": "Cm", "property": "magnetic ground state among collinear orders", "method": {"name": "r²SCAN", "program": "dft", "known_error": "On metals of V to Ni other than oxides and halides in our tests, it told rightly whether a magnet has a net moment or is an antiferromagnet in 82 of 96, made strong magnets' net moments 14% too large on average, and gave moments to 13 of 22 that have no magnetic order. Its competing phases and elements may have used any of our builds. Put on one zero, their energies agreed within 0.13 meV per atom in nine of ten, but about one magnetic run in fifty ended in another state."}, "notes": ["The moments are spins alone, and a site's is that within a sphere whose radius is about 0.4 of its atom's shortest bond.", "A label such as As1 counts that element's sites, in the structure's order.", "r²SCAN puts the magnetic metals Cr, Fe and Co too low in energy beside many of their compounds, so one that has been made can seem unstable, most of all where that element is among its competing phases.", "Plain r²SCAN's moments in the antiferromagnetic metals that we tested were about right where the measured ones are large, but 1 to 2 μB too high where those are about 2 μB or less. Plain r²SCAN also gives moments, small or large, to many metals that have no magnetic order."], "caution": "Some of these results are doubtful; see the notes after them.", "structure": {"cell": {"a": 13.043, "b": 3.945, "c": 3.905, "beta": 91.89}, "sites": [["Ca", "2a", 0, 0, 0], ["Mn", "2a", 0.2843, 0, 0.9746], ["Co", "2a", 0.7861, 0, 0.5021], ["As", "2a", 0.4052, 0, 0.4834], ["As", "2a", 0.6736, 0, 0.9953]], "relaxed_in": "r²SCAN", "starting_structure": "a calculated one from the Alexandria database"}, "values": {"magnetic_order": "antiferromagnetic", "kind_of_order_is_decided_in_this_method": true, "net_moment_μB_per_formula_unit": 0.0, "site_moments_μB": {"Mn": [3.63, -3.63], "Co": [1.84, -1.84], "As1": [0.04, -0.04], "As2": [0.07, -0.07]}, "list_of_orders": [{"order": "spins opposed in none of the Co–Mn pairs at 2.70 Å, all at 2.85 Å and none at 6.70 Å", "energy_meV_per_magnetic_atom": -148}, {"order": "the ground state's order (spins opposed in none of the Co–Mn pairs at 2.70 Å, all at 2.85 Å and all at 6.70 Å)", "energy_meV_per_magnetic_atom": -147}, {"order": "spins opposed in all of the Co–Mn pairs at 2.70 Å, none at 2.85 Å and none at 6.70 Å", "energy_meV_per_magnetic_atom": -103}, {"order": "spins opposed in half of the Co–Mn pairs at 2.70 Å, half at 2.85 Å and half at 6.70 Å", "energy_meV_per_magnetic_atom": -102}, {"order": "Co opposed to Mn (spins opposed in all of the Co–Mn pairs at 2.70 Å, all at 2.85 Å and all at 6.70 Å)", "energy_meV_per_magnetic_atom": -62}, {"order": "parallel spins", "energy_meV_per_magnetic_atom": 0}]}, "ground_state": {"method": "r²SCAN", "program": "dft", "energy_above_hull_meV_per_atom": 85}, "notes_on_the_results": {"notes": ["By their coarse meshes of k-points, the list's energies can be several meV off.", "The crystal's relaxation began in space group I-4m2 with 5 atoms in the primitive cell, and didn't keep that symmetry.", "Spins are parallel out to 2.70 Å, and opposed in all of the Co–Mn pairs at 2.85 Å and in all of the Co–Co pairs at 3.91 Å.", "This is the lowest state found from 32 collinear starts. The list's distances and energies, per Mn or Co atom, are from rougher runs with fewer k-points, on one structure close to the final one. With the two compared states relaxed and with the full k-points, this state lies 120 meV per Mn or Co atom below parallel spins. The order that is lowest in the list has no final run to set against this one, so the pattern of the opposed spins is in doubt. The comparison of the orders leaves out another run of the search, which is ferrimagnetic, with a net 2.0 μB per formula unit, and lies 34 meV per Mn or Co atom above this state, though it has 93% of this state's k-points. The list leaves out further states, from −90 up."]}}